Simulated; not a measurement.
{"formula": "Fe2MnGe", "space_group": "F-43m", "property": "magnetic moments under pressure", "method": {"name": "r²SCAN, from cells of slightly less and more volume with the shape and atoms relaxed, at 0 K", "program": "dft", "known_error": "In our tests of r²SCAN on three strongly magnetic metals, the net moment's fall with pressure was within 12% of the measured one in two of them, but three times too small in YFe₂, and in 29 crystals whose d ln m/d ln V was 1 or more, another meta-GGA found no magnetic order in half, and typically differed by a factor of two in the rest."}, "notes": ["The remaining notes are on the crystal's structure and ground state.", "r²SCAN puts the magnetic metals Cr, Fe and Co too low in energy beside many of their compounds, so one that has been made can seem unstable, most of all where that element is among its competing phases.", "r²SCAN can give a metal moments that are too large, or that the real one lacks, and can choose the wrong order."], "caution": "The crystal's structure or ground state is in some doubt; see the notes after the results.", "values": {"log_moment_slope_with_log_volume": 0.71, "hydrostatic_bulk_modulus_GPa": 138}, "structure": {"cell": {"a": 5.868}, "sites": [["Fe", "4a", 0, 0, 0], ["Fe", "4c", 0.25, 0.25, 0.25], ["Mn", "4b", 0.5, 0.5, 0.5], ["Ge", "4d", 0.75, 0.75, 0.75]], "relaxed_in": "r²SCAN", "starting_structure": "a calculated one from the Open Quantum Materials Database"}, "ground_state": {"method": "r²SCAN", "program": "dft", "energy_above_hull_meV_per_atom": 78, "magnetic_order": "ferromagnetic", "kind_of_order_is_decided_in_this_method": false}, "notes_on_the_results": {"notes": ["With 2% less and more volume (steps of 0.02 in ln V), and the shape and atoms relaxed, in the same magnetic order, the pressure changes by +2.94 and −2.60 GPa, which is a bulk modulus of 138 GPa.", "The integral of the spin density's size, which is 2.29 μB per atom, changes by −1.39% when squeezed and by +1.45% when stretched, so d ln m/d ln V is 0.71. The net moment changes by −0.115 and +0.122 μB per formula unit.", "The remaining notes are on the crystal's structure and ground state.", "The magnetic order is undecided, since the lowest states are too close to rank with confidence."]}, "run_times": {"this_property": ["r²SCAN relaxation in a fixed cell, 3 runs (4 atoms, 16×16×16 k-mesh, spin-polarised, 1 step): 9 to 11 s each on 16 vCPUs (AMD EPYC), summing to 29 s."]}}